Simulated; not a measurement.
{"molecule": "Co(CO)(NO)(PMe3)", "what": "How carbonyl(nitrosyl)(trimethylphosphine)cobalt ionises, takes up an electron and breaks into ions, in the gas", "formula": "C4H9CoNO2P", "ligands": {"CO": "carbonyl", "NO": "nitrosyl", "PMe3": "trimethylphosphine"}, "about": "Each species is calculated as one molecule in vacuum, in its lowest form found. Molecules are chosen to fill series, and some have never been made.", "series": ["The ions of Co(CO)(NO)L (L neutral), in the gas", "Ions by the loss of CO from Co(CO)(NO)L (L neutral), in the gas", "Ions by the loss of NO from Co(CO)(NO)L (L neutral), in the gas", "Ions by the loss of L from Co(CO)(NO)L (L neutral), in the gas"], "method": {"program": "PySCF 2.15.1, with density fitting. Our own code converges most of its orbitals, by direct minimisation, moves the atoms, and does some of its sums in a faster order.", "structures": "Relaxed in ωB97X-D3(BJ) and def2-TZVP (def2-SVP on C and H past 12 atoms), with core potentials beyond Kr, and with diffuse s and p functions for an anion. Differences of its forces gave the harmonic vibrations. Hirshfeld's charges and spins rest on spherical, spin-restricted Hartree–Fock atoms in their ground configurations, with fractional fillings.", "search": "A neutral's shapes, conformers and spins were searched with the learned potential OrbMol-v2, and then with DFT. Each ion was relaxed in its likely spins, first in def2-SVP, from the neutral's structure, from forms that the potential proposed and, with up to 8 atoms, from stretched and bent ones. It's the lowest form that any start reached, even if its bonds changed. Other isomers weren't searched for, and may lie lower.", "energies": "Differences of single points on those structures, with all electrons and scalar relativity (X2C), in x2c-TZVPPall with diffuse s, p and d functions (on H, x2c-TZVPall with a diffuse s). Each electronic state is the lowest found in ωB97X-D3(BJ), and the other methods start from it. Open shells are unrestricted, and so is a singlet where that was found to lower it. The main method is ωB97M-V, whose VV10 term is added after convergence, and B2GP-PLYP is a double hybrid. Each species has the spin that is lowest in ωB97M-V, unless all three other functionals put another lower. PBE0, and r²SCAN more so, tend to spread a hole or an extra electron too widely, which makes such ions too stable. An anion counts only if it holds its electron, in ωB97M-V and at its own structure, since the energy of one that doesn't depends on the basis.", "shared_terms": "Every method's value includes the same spin–orbit shift, from two-component X2C with Boettger's screening, in a split-valence basis, with 30% exact and 70% non-collinear Slater exchange, whose spin part is scaled where a transition metal's spin would otherwise change. In tests that scaling itself lowered a state by up to 0.14 eV (2% of an ionisation energy), and which states had it isn't recorded. The shift can also miss much of a degenerate level's lowering, which matters most in small radicals of heavy metals. Adiabatic values and thresholds are for 0 K, with the same unscaled zero-point energies. Vertical ones have none. An affinity is positive where the anion lies below the neutral.", "neutrals_whose_search_was_refined_in_PBE0-D3(BJ)_in_dft": ["Co(CO)(NO)(PMe3)", "CO", "NO", "PMe3"]}, "checks_against_measurements": ["On 24 measured vertical ionisation energies of transition metals' compounds (d⁰ and d¹⁰ halides and oxides, metallocenes and two carbonyls), ωB97M-V is off by a mean of 0.22 eV (2.3%), which passes the limit of 5% that was set beforehand, as do its trends. It had no case like this one, so this counts as unchecked.", "On 23 measured adiabatic ionisation energies of transition metals' compounds (small oxides, carbonyls, Cp compounds and three monofluorides), ωB97M-V is off by a mean of 0.22 eV (2.9%), which passes the limit of 5% that was set beforehand, as do its trends. It had no case like this one, so this counts as unchecked.", "On 36 measured adiabatic electron affinities of transition metals' compounds (mostly oxides and carbonyls, with only two halides), ωB97M-V is off by a mean of 0.20 eV (9.8%), which passes the limit of 12% that was set beforehand, as do its trends. It had no case like this one, so this counts as unchecked.", "On 14 measured vertical detachment energies (two thirds of them of metal halides' closed-shell anions), ωB97M-V is off by a mean of 0.13 eV (2.7%), but that is too few to judge. It gave no value for 1 more. Its mean signed error is -2.0%, and its largest is 0.22 eV. Its differences between related molecules are 17% off, and 5 of the 5 that are clearly not zero have the right sign. The other methods' mean errors are PBE0-D3(BJ) 11.1% on 14, r²SCAN-D4 15.0% on 14, B2GP-PLYP-D3(BJ) 5.4% on 14, CCSD(T) 1.2% on 14.", "On 16 measured thresholds of dissociative ionisation (of halomethanes, three hydrides and three carbonyls), ωB97M-V is off by a mean of 0.25 eV (2.1%), which passes the limit of 3% that was set beforehand, as do its trends. It had no case like this one, so this counts as unchecked.", "Vertical affinities and the other thresholds have no check of their own."], "check_of_the_search": "120 of these molecules, of up to 25 atoms, were drawn at random and calculated again from other starts, with twice the search. Of 63 main-group ones, 59 kept their ionisation energies and adiabatic affinity within 0.05 eV (about 0.5% of an ionisation energy), and in 1 a value changed by over 0.2 eV or only one search found the ion. Of 57 with a transition metal, 54 kept their ionisation energies and adiabatic affinity within 0.05 eV (about 0.5% of an ionisation energy), and in none a value changed by over 0.2 eV or only one search found the ion.", "check_in_a_second_code": "Psi4 1.11 repeated ωB97M-V's single points for 56 small molecules drawn at random, from its own first guess and with no search for the electronic state. Of 99 adiabatic ionisation energies and affinities, 88 agree within 0.02 eV (about 0.2% of an ionisation energy, or 1% of an affinity), and 9 differ by over 0.1 eV. In 8 of those Psi4's total energies are the higher, as they would be if it stopped in a higher state. The median difference is 0.3 meV. ", "doubts": ["Some of these results are doubtful; see the notes after them."], "ionisation": {"vertical_ionisation_energy": {"eV": {"ωB97M-V": 6.75, "PBE0-D3(BJ)": 6.77, "r²SCAN-D4": 6.9, "B2GP-PLYP-D3(BJ)": 7.49}, "agreement": "They agree on its sign, and span 0.74 eV (11% of ωB97M-V's).", "of_which_eV": {"spin–orbit": 0.0}}, "adiabatic_ionisation_energy": {"eV": {"ωB97M-V": 6.32, "PBE0-D3(BJ)": 6.43, "r²SCAN-D4": 6.75, "B2GP-PLYP-D3(BJ)": 7.23}, "agreement": "They agree on its sign, and span 0.91 eV (14% of ωB97M-V's).", "of_which_eV": {"zero-point": 0.0, "spin–orbit": 0.0}}, "the_ion's_relaxation_from_the_neutral's_structure_in_ωB97M-V_eV": -0.43, "the_orbital_that_is_emptied_in_ωB97M-V": {"percent_on": {"Co 3d": 86}, "rms_radius_Å": 1.1, "note": "One of the two states is a broken-symmetry singlet, which can make this orbital too local.", "without_that_electron_it_is_a": "doublet"}}, "attachment": {"vertical_electron_affinity": {"eV": {"ωB97M-V": 0.33, "PBE0-D3(BJ)": 0.43, "r²SCAN-D4": 0.74, "B2GP-PLYP-D3(BJ)": 0.22}, "agreement": "They agree on its sign, and span 0.52 eV (158% of ωB97M-V's).", "of_which_eV": {"spin–orbit": 0.0}}, "adiabatic_electron_affinity": {"eV": {"ωB97M-V": 0.71, "PBE0-D3(BJ)": 0.83, "r²SCAN-D4": 1.14, "B2GP-PLYP-D3(BJ)": 0.66}, "agreement": "They agree on its sign, and span 0.48 eV (68% of ωB97M-V's).", "of_which_eV": {"zero-point": 0.03, "spin–orbit": 0.0}}, "anion's_vertical_detachment_energy": {"eV": {"ωB97M-V": 1.1, "PBE0-D3(BJ)": 1.15, "r²SCAN-D4": 1.52, "B2GP-PLYP-D3(BJ)": 0.87}, "agreement": "They agree on its sign, and span 0.65 eV (59% of ωB97M-V's).", "of_which_eV": {"spin–orbit": -0.01}}, "the_ion's_relaxation_from_the_neutral's_structure_in_ωB97M-V_eV": -0.35, "the_extra_electron's_orbital_in_the_relaxed_anion_in_ωB97M-V": {"percent_on": {"Co 3d": 87, "Co 4s": 10}, "rms_radius_Å": 1.0, "note": "One of the two states is a broken-symmetry singlet, which can make this orbital too local.", "without_that_electron_it_is_a": "singlet"}}, "breaking": {"a_threshold_is": "The least energy that an electron has to bring, for two parts at rest in their lowest forms. An ion can appear later than that, since no barrier or rate of breaking is calculated, and attachment happens only at the molecule's resonances, which aren't calculated either. A negative threshold means that the step gives out energy. To break a bond into neutrals or an ion pair, an electron usually has to excite the molecule first, which can take several eV more than the energy given. Only the breaks that are listed were calculated, and another, such as one within a ligand or the loss of H2 or HX, may need less.", "breaks": [{"parts": [{"species": "Co(NO)(PMe3)", "name": "nitrosyl(trimethylphosphine)cobalt", "spins": {"Co(NO)(PMe3)": "singlet", "Co(NO)(PMe3)⁺": "doublet", "Co(NO)(PMe3)⁻": "doublet"}, "in_ωB97M-V_eV": {"adiabatic ionisation energy": 5.84, "adiabatic electron affinity": 0.27}}, {"species": "CO", "name": "carbon monoxide", "spins": {"CO": "singlet", "CO⁺": "doublet"}, "in_ωB97M-V_eV": {"adiabatic ionisation energy": 14.21}, "notes": ["No form of CO⁻ was found that holds its electron and lies less than 1 eV above CO, in ωB97X-D3(BJ) and without zero-point energy."]}], "thresholds": [{"bond dissociation energy at 0 K": "Co(CO)(NO)(PMe3) → Co(NO)(PMe3) + CO", "eV": {"ωB97M-V": 1.33, "PBE0-D3(BJ)": 1.67, "r²SCAN-D4": 2.22, "B2GP-PLYP-D3(BJ)": 1.64}, "agreement": "They agree on its sign, and span 0.89 eV (67% of ωB97M-V's).", "of_which_eV": {"zero-point": -0.09, "spin–orbit": 0.0}}, {"dissociative ionisation": "e⁻ + Co(CO)(NO)(PMe3) → Co(NO)(PMe3)⁺ + CO + 2 e⁻", "eV": {"ωB97M-V": 7.17, "PBE0-D3(BJ)": 7.46, "r²SCAN-D4": 8.11, "B2GP-PLYP-D3(BJ)": 8.06}, "agreement": "They agree on its sign, and span 0.94 eV (13% of ωB97M-V's).", "of_which_eV": {"zero-point": -0.08, "spin–orbit": 0.0}, "dissociation_energy_of_Co(CO)(NO)(PMe3)⁺_into_these_in_ωB97M-V_eV": 0.85}, {"dissociative ionisation": "e⁻ + Co(CO)(NO)(PMe3) → Co(NO)(PMe3) + CO⁺ + 2 e⁻", "eV": {"ωB97M-V": 15.54, "PBE0-D3(BJ)": 15.64, "r²SCAN-D4": 16.05, "B2GP-PLYP-D3(BJ)": 15.67}, "agreement": "They agree on its sign, and span 0.51 eV (3% of ωB97M-V's).", "of_which_eV": {"zero-point": -0.09, "spin–orbit": 0.0}, "dissociation_energy_of_Co(CO)(NO)(PMe3)⁺_into_these_in_ωB97M-V_eV": 9.23}, {"dissociative attachment": "e⁻ + Co(CO)(NO)(PMe3) → Co(NO)(PMe3)⁻ + CO", "eV": {"ωB97M-V": 1.05, "PBE0-D3(BJ)": 1.35, "r²SCAN-D4": 1.65, "B2GP-PLYP-D3(BJ)": 1.77}, "agreement": "They agree on its sign, and span 0.72 eV (69% of ωB97M-V's).", "of_which_eV": {"zero-point": -0.15, "spin–orbit": -0.01}, "dissociation_energy_of_Co(CO)(NO)(PMe3)⁻_into_these_in_ωB97M-V_eV": 1.77}, {"ion pair": "e⁻ + Co(CO)(NO)(PMe3) → Co(NO)(PMe3)⁻ + CO⁺ + e⁻", "eV": {"ωB97M-V": 15.27, "PBE0-D3(BJ)": 15.33, "r²SCAN-D4": 15.49, "B2GP-PLYP-D3(BJ)": 15.8}, "agreement": "They agree on its sign, and span 0.53 eV (3% of ωB97M-V's).", "of_which_eV": {"zero-point": -0.15, "spin–orbit": -0.01}}]}, {"parts": [{"species": "Co(CO)(PMe3)", "name": "carbonyl(trimethylphosphine)cobalt", "spins": {"Co(CO)(PMe3)": "doublet", "Co(CO)(PMe3)⁺": "triplet"}, "in_ωB97M-V_eV": {"adiabatic ionisation energy": 5.39}, "notes": ["The lowest form found of Co(CO)(PMe3)⁻ doesn't hold its electron in ωB97M-V."]}, {"species": "NO", "name": "nitric oxide", "spins": {"NO": "doublet", "NO⁺": "singlet", "NO⁻": "triplet"}, "in_ωB97M-V_eV": {"adiabatic ionisation energy": 9.35, "adiabatic electron affinity": 0.11}}], "thresholds": [{"bond dissociation energy at 0 K": "Co(CO)(NO)(PMe3) → Co(CO)(PMe3) + NO", "eV": {"ωB97M-V": 1.74, "PBE0-D3(BJ)": 2.02, "r²SCAN-D4": 2.58, "B2GP-PLYP-D3(BJ)": 2.39}, "agreement": "They agree on its sign, and span 0.84 eV (48% of ωB97M-V's).", "of_which_eV": {"zero-point": -0.07, "spin–orbit": 0.0}}, {"dissociative ionisation": "e⁻ + Co(CO)(NO)(PMe3) → Co(CO)(PMe3)⁺ + NO + 2 e⁻", "eV": {"ωB97M-V": 7.13, "PBE0-D3(BJ)": 7.47, "r²SCAN-D4": 8.44, "B2GP-PLYP-D3(BJ)": 7.2}, "agreement": "They agree on its sign, and span 1.31 eV (18% of ωB97M-V's).", "of_which_eV": {"zero-point": -0.06, "spin–orbit": -0.01}, "dissociation_energy_of_Co(CO)(NO)(PMe3)⁺_into_these_in_ωB97M-V_eV": 0.81}, {"dissociative ionisation": "e⁻ + Co(CO)(NO)(PMe3) → Co(CO)(PMe3) + NO⁺ + 2 e⁻", "eV": {"ωB97M-V": 11.09, "PBE0-D3(BJ)": 11.59, "r²SCAN-D4": 12.17, "B2GP-PLYP-D3(BJ)": 11.73}, "agreement": "They agree on its sign, and span 1.08 eV (10% of ωB97M-V's).", "of_which_eV": {"zero-point": -0.04, "spin–orbit": 0.0}, "dissociation_energy_of_Co(CO)(NO)(PMe3)⁺_into_these_in_ωB97M-V_eV": 4.77}, {"dissociative attachment": "e⁻ + Co(CO)(NO)(PMe3) → Co(CO)(PMe3) + NO⁻", "eV": {"ωB97M-V": 1.63, "PBE0-D3(BJ)": 1.82, "r²SCAN-D4": 2.28, "B2GP-PLYP-D3(BJ)": 2.33}, "agreement": "They agree on its sign, and span 0.70 eV (43% of ωB97M-V's).", "of_which_eV": {"zero-point": -0.11, "spin–orbit": 0.0}, "dissociation_energy_of_Co(CO)(NO)(PMe3)⁻_into_these_in_ωB97M-V_eV": 2.34}, {"ion pair": "e⁻ + Co(CO)(NO)(PMe3) → Co(CO)(PMe3)⁺ + NO⁻ + e⁻", "eV": {"ωB97M-V": 7.02, "PBE0-D3(BJ)": 7.27, "r²SCAN-D4": 8.15, "B2GP-PLYP-D3(BJ)": 7.14}, "agreement": "They agree on its sign, and span 1.13 eV (16% of ωB97M-V's).", "of_which_eV": {"zero-point": -0.09, "spin–orbit": 0.0}}]}, {"parts": [{"species": "Co(CO)(NO)", "name": "carbonyl(nitrosyl)cobalt", "spins": {"Co(CO)(NO)": "singlet", "Co(CO)(NO)⁺": "doublet", "Co(CO)(NO)⁻": "doublet"}, "in_ωB97M-V_eV": {"adiabatic ionisation energy": 7.19, "adiabatic electron affinity": 1.51}}, {"species": "PMe3", "name": "trimethylphosphine", "spins": {"PMe3": "singlet", "PMe3⁺": "doublet"}, "in_ωB97M-V_eV": {"adiabatic ionisation energy": 7.79}, "notes": ["No form of PMe3⁻ was found that holds its electron and lies less than 1 eV above PMe3, in ωB97X-D3(BJ) and without zero-point energy."]}], "thresholds": [{"bond dissociation energy at 0 K": "Co(CO)(NO)(PMe3) → Co(CO)(NO) + PMe3", "eV": {"ωB97M-V": 1.53, "PBE0-D3(BJ)": 1.67, "r²SCAN-D4": 1.93, "B2GP-PLYP-D3(BJ)": 1.78}, "agreement": "They agree on its sign, and span 0.40 eV (26% of ωB97M-V's).", "of_which_eV": {"zero-point": -0.06, "spin–orbit": 0.0}}, {"dissociative ionisation": "e⁻ + Co(CO)(NO)(PMe3) → Co(CO)(NO)⁺ + PMe3 + 2 e⁻", "eV": {"ωB97M-V": 8.73, "PBE0-D3(BJ)": 9.12, "r²SCAN-D4": 9.75, "B2GP-PLYP-D3(BJ)": 8.97}, "agreement": "They agree on its sign, and span 1.02 eV (12% of ωB97M-V's).", "of_which_eV": {"zero-point": -0.07, "spin–orbit": 0.0}, "dissociation_energy_of_Co(CO)(NO)(PMe3)⁺_into_these_in_ωB97M-V_eV": 2.41}, {"dissociative ionisation": "e⁻ + Co(CO)(NO)(PMe3) → Co(CO)(NO) + PMe3⁺ + 2 e⁻", "eV": {"ωB97M-V": 9.32, "PBE0-D3(BJ)": 9.25, "r²SCAN-D4": 9.44, "B2GP-PLYP-D3(BJ)": 9.46}, "agreement": "They agree on its sign, and span 0.21 eV (2% of ωB97M-V's).", "of_which_eV": {"zero-point": -0.08, "spin–orbit": 0.0}, "dissociation_energy_of_Co(CO)(NO)(PMe3)⁺_into_these_in_ωB97M-V_eV": 3.01}, {"dissociative attachment": "e⁻ + Co(CO)(NO)(PMe3) → Co(CO)(NO)⁻ + PMe3", "eV": {"ωB97M-V": 0.02, "PBE0-D3(BJ)": 0.14, "r²SCAN-D4": 0.4, "B2GP-PLYP-D3(BJ)": 0.45}, "agreement": "They leave its sign open, as one is within 0.05 eV of zero, and span 0.43 eV.", "of_which_eV": {"zero-point": -0.08, "spin–orbit": -0.01}, "dissociation_energy_of_Co(CO)(NO)(PMe3)⁻_into_these_in_ωB97M-V_eV": 0.74}, {"ion pair": "e⁻ + Co(CO)(NO)(PMe3) → Co(CO)(NO)⁻ + PMe3⁺ + e⁻", "eV": {"ωB97M-V": 7.81, "PBE0-D3(BJ)": 7.72, "r²SCAN-D4": 7.91, "B2GP-PLYP-D3(BJ)": 8.13}, "agreement": "They agree on its sign, and span 0.41 eV (5% of ωB97M-V's).", "of_which_eV": {"zero-point": -0.09, "spin–orbit": -0.01}}]}], "notes": ["In ωB97M-V the lowest dissociative ionisation here is e⁻ + Co(CO)(NO)(PMe3) → Co(CO)(PMe3)⁺ + NO + 2 e⁻, at 7.13 eV. Another is lower in r²SCAN-D4.", "In ωB97M-V the lowest dissociative attachment here is e⁻ + Co(CO)(NO)(PMe3) → Co(CO)(NO)⁻ + PMe3, at 0.02 eV. It's the lowest in the other methods too."]}, "structures": [{"species": "Co(CO)(NO)(PMe3)", "spin": "singlet", "⟨S²⟩_in_ωB97M-V": 1.27, "in_ωB97X-D3(BJ)": {"parts": [{"part": "Co", "count": 1, "Hirshfeld_charge_e": 0.01, "Hirshfeld_spin": 1.35}, {"part": "CO", "count": 1, "distances_Å": {"Co–C": 1.806}, "Hirshfeld_charge_e": -0.06, "Hirshfeld_spin": -0.08}, {"part": "NO", "count": 1, "distances_Å": {"Co–N": 1.713}, "Hirshfeld_charge_e": -0.24, "Hirshfeld_spin": -1.28}, {"part": "PMe3", "count": 1, "distances_Å": {"Co–P": 2.245}, "Hirshfeld_charge_e": 0.29, "Hirshfeld_spin": 0.01}], "angles_degrees": {"C–Co–N": [126], "C–Co–P": [106], "N–Co–P": [119]}, "zero_point_energy_eV": 3.547, "atoms_Å": "Co 0.000 0.000 0.000; C -0.913 0.181 -1.547; O -1.408 0.336 -2.569; N 0.651 1.276 0.940; O 1.163 2.163 1.528; C 2.520 -2.137 0.996; P 1.144 -1.923 -0.178; C 0.231 -3.494 -0.009; C 1.966 -2.117 -1.792; H 3.198 -1.275 0.910; H 2.122 -2.150 2.021; H 3.080 -3.066 0.808; H -0.567 -3.536 -0.764; H 0.897 -4.361 -0.137; H -0.235 -3.545 0.986; H 2.557 -3.045 -1.837; H 1.207 -2.128 -2.588; H 2.628 -1.256 -1.964"}}, {"species": "Co(CO)(NO)(PMe3)⁺", "spin": "doublet", "⟨S²⟩_in_ωB97M-V": 1.45, "starts_relaxed": {"by the learned potential": 24, "by DFT": 3}, "in_ωB97X-D3(BJ)": {"parts": [{"part": "Co", "count": 1, "Hirshfeld_charge_e": 0.22, "Hirshfeld_spin": 1.78}, {"part": "CO", "count": 1, "distances_Å": {"Co–C": 1.934}, "Hirshfeld_charge_e": 0.17, "Hirshfeld_spin": 0.01}, {"part": "NO", "count": 1, "distances_Å": {"Co–N": 1.757}, "Hirshfeld_charge_e": 0.14, "Hirshfeld_spin": -0.82}, {"part": "PMe3", "count": 1, "distances_Å": {"Co–P": 2.313}, "Hirshfeld_charge_e": 0.47, "Hirshfeld_spin": 0.03}], "angles_degrees": {"C–Co–N": [127], "C–Co–P": [101], "N–Co–P": [132]}, "zero_point_energy_eV": 3.548, "atoms_Å": "Co 0.000 0.000 0.000; C -1.161 -0.054 -1.546; O -1.820 -0.131 -2.455; N 0.218 1.337 1.118; O 0.302 2.242 1.799; C 2.168 -2.466 1.197; P 0.936 -2.113 -0.084; C -0.294 -3.437 0.076; C 1.783 -2.459 -1.651; H 3.001 -1.752 1.119; H 1.711 -2.362 2.191; H 2.559 -3.488 1.086; H -1.038 -3.361 -0.730; H 0.195 -4.421 0.018; H -0.813 -3.354 1.043; H 2.200 -3.477 -1.643; H 1.077 -2.370 -2.490; H 2.602 -1.741 -1.803"}}, {"species": "Co(CO)(NO)(PMe3)⁻", "spin": "doublet", "⟨S²⟩_in_ωB97M-V": 1.42, "starts_relaxed": {"by the learned potential": 24, "by DFT": 3}, "in_ωB97X-D3(BJ)": {"parts": [{"part": "Co", "count": 1, "Hirshfeld_charge_e": -0.21, "Hirshfeld_spin": -0.75}, {"part": "CO", "count": 1, "distances_Å": {"Co–C": 1.746}, "Hirshfeld_charge_e": -0.36, "Hirshfeld_spin": 0.34}, {"part": "NO", "count": 1, "distances_Å": {"Co–N": 1.712}, "Hirshfeld_charge_e": -0.43, "Hirshfeld_spin": 1.32}, {"part": "PMe3", "count": 1, "distances_Å": {"Co–P": 2.12}, "Hirshfeld_charge_e": 0.01, "Hirshfeld_spin": 0.09}], "angles_degrees": {"C–Co–N": [142], "C–Co–P": [96], "N–Co–P": [121]}, "zero_point_energy_eV": 3.518, "atoms_Å": "Co 0.000 0.000 0.000; C -1.042 -0.246 -1.380; O -1.695 -0.517 -2.326; N 0.364 1.119 1.243; O 0.694 1.837 2.156; C 2.421 -2.217 0.981; P 1.020 -1.851 -0.156; C 0.031 -3.387 0.073; C 1.815 -2.257 -1.765; H 3.189 -1.440 0.853; H 2.056 -2.153 2.018; H 2.868 -3.211 0.807; H -0.794 -3.377 -0.656; H 0.630 -4.305 -0.057; H -0.412 -3.376 1.080; H 2.282 -3.257 -1.772; H 1.047 -2.201 -2.552; H 2.576 -1.494 -1.987"}}], "notes_on_the_results": {"doubts": ["ωB97M-V lies 0.51 eV outside the other functionals' range for e⁻ + Co(CO)(NO)(PMe3) → Co(CO)(PMe3) + NO⁺ + 2 e⁻ (and over 0.3 eV for 1 more threshold), so the main value is unsure. In smaller compounds of transition metals where it did so, CCSD(T) usually lay towards the others.", "In ωB97M-V, Co(CO)(NO)(PMe3) is a mixture of spins (⟨S²⟩ is 1.27, against 0.00 for a pure singlet), and no energy is corrected for that.", "In ωB97M-V, Co(CO)(NO)(PMe3)⁺ is a mixture of spins (⟨S²⟩ is 1.45, against 0.75 for a pure doublet), and no energy is corrected for that.", "In B2GP-PLYP-D3(BJ), Co(CO)(NO)(PMe3)⁺ slid away from the electronic state that it started in.", "In ωB97M-V, Co(CO)(NO)(PMe3)⁻ is a mixture of spins (⟨S²⟩ is 1.42, against 0.75 for a pure doublet), and no energy is corrected for that.", "In ωB97M-V, Co(NO)(PMe3) is a mixture of spins (⟨S²⟩ is 1.60, against 0.00 for a pure singlet), and no energy is corrected for that.", "The methods disagree on the spin of Co(NO)(PMe3)⁺: the quartet is lower in B2GP-PLYP-D3(BJ), by up to 0.48 eV. The relaxed Co(NO)(PMe3)⁺ is taken as the doublet in every method.", "In ωB97M-V, Co(NO)(PMe3)⁺ is a mixture of spins (⟨S²⟩ is 1.67, against 0.75 for a pure doublet), and no energy is corrected for that.", "In ωB97M-V, Co(NO)(PMe3)⁻ is a mixture of spins (⟨S²⟩ is 1.96, against 0.75 for a pure doublet), and no energy is corrected for that.", "In B2GP-PLYP-D3(BJ), Co(NO)(PMe3)⁻ slid away from the electronic state that it started in.", "Co(NO)(PMe3)⁻ keeps 1 imaginary mode, of up to 69i cm⁻¹, which pushing the atoms that way didn't remove.", "In the reference determinant of B2GP-PLYP-D3(BJ), Co(CO)(PMe3) is a mixture of spins (⟨S²⟩ is 1.57, against 0.75 for a pure doublet), which makes B2GP-PLYP-D3(BJ) less sure.", "In B2GP-PLYP-D3(BJ), Co(CO)(PMe3) slid away from the electronic state that it started in.", "In ωB97M-V, Co(CO)(NO) is a mixture of spins (⟨S²⟩ is 1.46, against 0.00 for a pure singlet), and no energy is corrected for that.", "In ωB97M-V, Co(CO)(NO)⁺ is a mixture of spins (⟨S²⟩ is 1.59, against 0.75 for a pure doublet), and no energy is corrected for that.", "In ωB97M-V, Co(CO)(NO)⁻ is a mixture of spins (⟨S²⟩ is 2.07, against 0.75 for a pure doublet), and no energy is corrected for that.", "In ωB97M-V, Co(CO)(NO)(PMe3)⁺ at the neutral's structure is a mixture of spins (⟨S²⟩ is 1.42, against 0.75 for a pure doublet), and no energy is corrected for that.", "In B2GP-PLYP-D3(BJ), Co(CO)(NO)(PMe3)⁺ at the neutral's structure slid away from the electronic state that it started in.", "In ωB97M-V, Co(CO)(NO)(PMe3)⁻ at the neutral's structure is a mixture of spins (⟨S²⟩ is 1.54, against 0.75 for a pure doublet), and no energy is corrected for that.", "In ωB97M-V, Co(CO)(NO)(PMe3) at the anion's structure is a mixture of spins (⟨S²⟩ is 1.48, against 0.00 for a pure singlet), and no energy is corrected for that."]}, "run_times": ["ωB97X-D3(BJ) relaxations of a neutral species, with its vibrations, and its single points in four functionals and with spin–orbit coupling, and its ions at that structure, its Hartree–Fock orbitals and its dipole in small fields, in PySCF, 3 runs (16 to 18 atoms): 1,815 to 3,176 s each on 8 vCPUs (AMD EPYC, Intel Xeon).", "search over the ions' shapes, conformers and spins, with the learned potential OrbMol-v2, 5 runs (5 to 18 atoms): 29 to 71 s each on 4 vCPUs (AMD EPYC).", "ωB97X-D3(BJ) relaxations of a cation, with its vibrations, and its single points in four functionals and with spin–orbit coupling, in PySCF, 3 runs (16 to 18 atoms): 1,322 to 3,950 s each on 8 vCPUs (AMD EPYC).", "ωB97X-D3(BJ) relaxations of an anion, with its vibrations, and its single points in four functionals and with spin–orbit coupling, in PySCF, 2 runs (16 to 18 atoms): 3,129 to 4,147 s each on 8 vCPUs (AMD EPYC).", "search over shapes, conformers and spins, with the learned potential OrbMol-v2, 3 runs (5 to 16 atoms): 18 to 50 s each on 4 vCPUs (AMD EPYC).", "ωB97X-D3(BJ) relaxations of a neutral species, with its vibrations, and its single points in four functionals and with spin–orbit coupling, and its ions at that structure, its Hartree–Fock orbitals and its dipole in small fields, in PySCF, 4 runs (2 to 13 atoms): 21 to 884 s each on 4 vCPUs (AMD EPYC).", "ωB97X-D3(BJ) relaxations of a cation, with its vibrations, and its single points in four functionals and with spin–orbit coupling, in PySCF, 4 runs (2 to 13 atoms): 20 to 1,340 s each on 4 vCPUs (AMD EPYC).", "ωB97X-D3(BJ) relaxations of an anion, in PySCF, 2 runs (2 to 13 atoms): 14 to 48 s each on 4 vCPUs (AMD EPYC).", "ωB97X-D3(BJ) relaxations of an anion, in PySCF (16 atoms): 2,092 s on 8 vCPUs (Intel Xeon).", "ωB97X-D3(BJ) relaxations of an anion, with its vibrations, and its single points in four functionals and with spin–orbit coupling, in PySCF, 2 runs (2 to 5 atoms): 55 to 1,011 s each on 4 vCPUs (AMD EPYC).", "a repeat of two charges' ωB97M-V single points, for the orbital between them, in PySCF, 3 runs (18 atoms): 454 to 1,033 s each on 8 vCPUs (AMD EPYC)."]}